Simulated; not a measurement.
{"formula": "In2(C2O4)3·6H2O", "space_group": "P2_1/c", "property": "spin–orbit splittings at the band edges", "method": {"name": "r²SCAN with spin–orbit coupling", "program": "dft", "known_error": "In our tests on 11 semiconductors with no atom heavier than tellurium, r²SCAN's split-off energies were typically 5% under the measured ones (in Carrier and Wei, arXiv:cond-mat/0403409), while its gaps are usually too narrow, and its spin splittings have had only one test against measurement (Sakano et al., arXiv:1205.3005)."}, "notes": ["The bands, and so the gap, were made self-consistent with spin–orbit coupling, with no atom moved.", "The crystal has an inversion, which with time reversal keeps every level twofold, so no band's spins are split.", "Coordinates of k are in the reciprocal axes of the conventional cell.", "The remaining notes are on the crystal's structure and ground state.", "The gap in r²SCAN+rVV10 is typically 20 to 30% too narrow, by our tests."], "structure": {"cell": {"a": 10.247, "b": 6.369, "c": 11.061, "beta": 96.48}, "sites": [["In", "4e", 0.2379, 0.1447, 0.0283], ["H", "4e", 0.0936, 0.7055, 0.547], ["H", "4e", 0.1376, 0.6271, 0.6807], ["H", "4e", 0.2298, 0.5284, 0.919], ["H", "4e", 0.3763, 0.0698, 0.4211], ["H", "4e", 0.4137, 0.5839, 0.1102], ["H", "4e", 0.5094, 0.6593, 0.2238], ["C", "4e", 0.0126, 0.16, 0.6508], ["C", "4e", 0.1309, 0.1682, 0.7507], ["C", "4e", 0.4723, 0.5593, 0.4425], ["O", "4e", 0.0372, 0.2159, 0.546], ["O", "4e", 0.0965, 0.6035, 0.8222], ["O", "4e", 0.1094, 0.1064, 0.854], ["O", "4e", 0.1698, 0.6478, 0.6002], ["O", "4e", 0.2363, 0.2392, 0.72], ["O", "4e", 0.2998, 0.048, 0.4701], ["O", "4e", 0.351, 0.5604, 0.4149], ["O", "4e", 0.4454, 0.1495, 0.1163], ["O", "4e", 0.497, 0.652, 0.1349]], "relaxed_in": "r²SCAN+rVV10", "starting_structure": "a calculated one from the Materials Project"}, "values": {"r²SCAN_gap_without_the_coupling_eV": 4.16, "r²SCAN_gap_with_the_coupling_eV": 4.16, "valence_top_at": "zone-boundary point k = (0, 0.5, 0.5)", "conduction_bottom_at": "zone-boundary point k = (0.5, 0, 0)", "valence_spin_splitting_meV": 0, "valence_spin_splitting_coefficient_α_eV_Å": 0, "conduction_spin_splitting_meV": 0, "conduction_spin_splitting_coefficient_α_eV_Å": 0}, "ground_state": {"method": "r²SCAN+rVV10", "program": "dft", "energy_above_hull_meV_per_atom": 24, "magnetic_order": "none"}, "notes_on_the_results": {"notes": ["Without the coupling, neither edge is a threefold level that lies clear of the other bands, so no split-off energy is given."]}, "run_times": {"this_property": ["r²SCAN single point, 2 runs (76 atoms): 10 s (12 k-points) and 17 s (54 k-points) on 16 vCPUs (AMD EPYC).", "r²SCAN single point with band energies, 2 runs (76 atoms, 12 k-points): 19 s (bands at 21 k-points) and 26 s (bands at 46 k-points) on 16 vCPUs (AMD EPYC).", "r²SCAN+SOC single point with band energies (76 atoms, 12 k-points, with a search for the band edges over many further k-points): 46 s on 16 vCPUs (AMD EPYC).", "Together these used 31 vCPU-minutes."]}}